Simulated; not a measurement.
{"formula": "Sr3Mg2In4", "space_group": "C2/m", "property": "orbital make-up of the electronic states", "method": {"name": "r²SCAN, with Löwdin's projections of the states", "program": "our DFT code", "known_error": "In our tests on 61 crystals, our DFT code and VASP agreed within 0.05 eV on a centre and 1 point on a share nine times in ten, but another choice of orbitals often changes a share by 10 to 60% of itself, and typically moves a centre by 0.1 eV, or by 0.3 for an early metal's d and 0.7 for a metal's p."}, "notes": ["Our DFT code projects the states on free atoms' orbitals, made orthogonal by Löwdin's method, and our own script averages over energy, so counts and shares are approximate.", "A shell's centre is the mean energy of the middle 80% of its filled states, over all its element's atoms, and its marks are the means around their 10% and 90% points. Its count includes its share of the bonds, so a formally empty shell has one too.", "Energies are from the Fermi level, and states are counted down to −17 eV. A shell may have gaps between its marks, so its centre is a mean and needn't be a level. Weight in a distant band can pull a mark far out, and the centre too.", "Densities of states are of both spins, and are converged to about 5%, except beside narrow peaks and in dips. Those at the Fermi level are averaged over about 0.1 eV, so beside a steep edge they take in its tail.", "The rest of the states lies in shells that aren't named, such as most elements' outer s, or in no orbital, as between the atoms. Most metals' empty p shells aren't projected on, so their neighbours' counts and shares take in part of that weight.", "The empty d shell of Sr is projected on for the shares, and not for the counts.", "The d shell of Sr is wide enough to take in part of the neighbours' states, so its weight at the Fermi level can be too high.", "These states are calculated without spin–orbit coupling, which would split In 5p."], "caution": "The crystal's structure or ground state is in some doubt; see the notes after the results.", "structure": {"cell": {"a": 12.24, "b": 5.007, "c": 9.699, "beta": 109.91}, "sites": [["Sr", "2a", 0, 0, 0], ["Sr", "4i", 0.3626, 0, 0.314], ["Mg", "4i", 0.3333, 0, 0.6635], ["In", "4i", 0.0792, 0, 0.4093], ["In", "4i", 0.2712, 0, 0.9313]], "relaxed_in": "r²SCAN", "starting_structure": "a calculated one from the Alexandria database"}, "values": {"filled_shells": {"In 5s": {"electrons_per_atom": 1.5, "centre_eV": -5.41, "lower_mark_eV": -6.9, "upper_mark_eV": -2.4}, "In 5p": {"electrons_per_atom": 3.0, "centre_eV": -1.53, "lower_mark_eV": -4.3, "upper_mark_eV": -0.3}}, "states_at_the_fermi_level_per_eV_per_atom": 0.46, "mean_states_per_eV_per_atom_in_ranges_from_the_fermi_level": {"−1.5 to 0 eV": 0.62, "−0.3 to 0 eV": 0.53, "0 to 0.3 eV": 0.39, "0 to 1.5 eV": 0.44}, "shares_at_the_fermi_level_percent": {"In 5p": 57, "Sr 4d": 34, "In 5s": 2, "the rest": 8}, "states_at_the_fermi_level_per_eV_per_atom_of_its_element": {"Sr 4d": 0.47, "In 5s": 0.02, "In 5p": 0.59}}, "ground_state": {"method": "r²SCAN", "program": "our DFT code", "energy_above_hull_meV_per_atom": 31, "magnetic_order": "none"}, "notes_on_the_results": {"notes": ["Within 1.5 eV of the Fermi level the density of states, per eV and atom and averaged over about 0.1 eV, is highest (0.81) at −0.95 eV. It stays above half of that from −1.73 to +0.08 eV, which reaches beyond those 1.5 eV. Within 1.5 eV of the Fermi level it is lowest (0.37) at +0.25 eV.", "The remaining notes are on the crystal's structure and ground state.", "The crystal's relaxation moved far from the starting structure."]}, "run_times": {"this_property": ["Our DFT code, r²SCAN single point with density of states, 2 runs (9 atoms, 256 k-points, 1,568-point k-mesh for the density of states): 42 to 56 s each on 16 vCPUs (AMD EPYC).", "Of these, the runs added for the analysis of the shells (methods run: r²SCAN) used 11 vCPU-minutes.", "Of these, the runs added for the analysis of the Fermi level (methods run: r²SCAN) used 15 vCPU-minutes.", "A calculation may also rest on runs that weren't added for it."]}}